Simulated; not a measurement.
{"formula": "TiNb2Ga2", "space_group": "P4/mbm", "property": "optical response and colour of a metal", "method": {"name": "r²SCAN", "program": "dft", "known_error": "In our tests on 21 metals, its reflectance near 633 nm missed the measured one by 4 percentage points in the median, but by 19 to 28 in copper, TiN and AuAl₂, and in an earlier test by 38 in VN."}, "notes": ["The spectrum is that of independent particles, without local fields or spin–orbit coupling. The free electrons' damping isn't calculated, but taken as 0.1 eV. The transitions between bands are smeared by 0.1 eV, and their lifetimes, which would smooth peaks and dips, are left out.", "A reflectance is a flat surface's at normal incidence, and the colour is that of its mirror reflection in daylight. They and ε are means over polarisations. The film is free-standing and has that mean ε, and the sunlight is AM1.5G. The sphere is far smaller than the wavelength, and a value for a range is a mean over photon energy.", "The lowest plasmon is taken as the first energy at which ε₁ rises through zero with an ε₂ under 2, or under 5 if that zero is sharp. The strongest peak of energy loss can lie far higher."], "structure": {"cell": {"a": 6.872, "c": 3.514}, "sites": [["Ti", "2a", 0, 0, 0], ["Nb", "4h", 0.1735, 0.6735, 0.5], ["Ga", "4g", 0.3725, 0.8725, 0]], "relaxed_in": "r²SCAN", "starting_structure": "a calculated one from the Alexandria database"}, "values": {"unscreened_plasma_energy_of_free_electrons_eV": 3.74, "least_unscreened_plasma_energy_over_polarisations_eV": 3.02, "polarisation_of_plasmon_and_onset": "along c", "lowest_plasmon_eV": 6.35, "interband_onset_eV": null, "reflectance_percent": {"450 nm": 47, "550 nm": 46, "633 nm": 49, "650 nm": 49}, "permittivity_at_633_nm": {"ε1": 3.9, "ε2": 18}, "interband_ε2": {"0.5 eV": 40, "0.75 eV": 30, "1 eV": 25, "1.25 eV": 23, "1.5 eV": 21, "2 eV": 17, "3 eV": 16, "5 eV": 11}, "colour_CIELAB": {"L*": 74, "a*": 2, "b*": -1, "C*": 2}, "sunlight_absorbed_by_an_opaque_piece_percent": 47, "daylight_through_a_10_nm_film_percent": 27, "width_of_hyperbolic_range_eV": 0.0, "absorption_of_a_small_sphere_in_water_um2_per_um3": {"400 to 700 nm": 13, "700 to 1350 nm": 5.9}, "mean_interband_ε2_from_800_to_2500_nm": 27}, "ground_state": {"method": "r²SCAN", "program": "dft", "energy_above_hull_meV_per_atom": 27, "magnetic_order": "none"}, "notes_on_the_results": {"notes": ["The free electrons' plasma energy is 3.74 eV (3.0 across c and 4.9 along c). The plasmon is given for light polarised along c, where the crystal conducts best. That polarisation's ε₁ first rises through zero at 1.16 eV, but with an ε₂ of 16 that is too damped to count as a plasmon. The lowest zero that is sharp, or has little loss, is the plasmon at 6.35 eV. By axis, the lowest plasmons are: none under 8 eV (a zero at 0.64 eV is too damped) across c and 6.35 eV (a zero at 1.16 eV is too damped) along c.", "Up to 8 eV, the mean ε₂ of the transitions between bands has a local peak of 11 at 7.5 eV. For light polarised along c, the ε₂ of the transitions between bands is already over 1 at 0.3 eV, the lowest energy that is looked at, so no onset is given. A clear window, in which it stays under 1 just above the plasmon, is looked for only where the plasmon lies under 5 eV.", "At 633 nm, depending on the polarisation, it reflects 49% across c and 47% along c, a contrast of 2 points.", "The absorption of a small sphere of it in water has no strong, clear peak between 0.5 and 5 eV, but rises to 49 μm² per μm³ by 5 eV. The sphere's plasmon needs ε₁ near −3.5 and a small ε₂.", "From 0.64 eV to 1.16 eV, ε₁ is negative for one polarisation and positive for another, and that is the widest of several such stretches. But to count as hyperbolic it has to be larger in size than ε₂ in both, and no such range is 0.05 eV wide. Within that stretch it comes nearest at 1.00 eV, where ε is 7.0 + 32i across c and −6.6 + 16i along c."]}, "run_times": {"this_property": ["r²SCAN single point with independent-particle optics (10 atoms, 350 k-points, 175-point k-mesh for the optics, 146 bands, k·p interpolation between the k-points): 60 s on 4 vCPUs (AMD EPYC)."]}}